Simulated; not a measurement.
{"formula": "Li4TaVO6", "space_group": "C2", "property": "magnetic ground state among collinear orders", "method": {"name": "r²SCAN+U (U = 1 eV on V)", "program": "dft", "known_error": "On oxides and halides with a U in our tests, it told rightly whether a magnet has a net moment or is an antiferromagnet in 158 of 184, missed measured ordered moments by 0.3 μB on average, and gave an order to 10 of 11 that really have none. Its competing phases and elements may have used any of our builds. Put on one zero, their energies agreed within 0.13 meV per atom in nine of ten, but about one magnetic run in fifty ended in another state."}, "notes": ["The moments are spins alone, and a site's is that within a sphere whose radius is about 0.4 of its atom's shortest bond.", "The values with spin–orbit coupling rest on a further run, with no atom moved and the spins started along c. All the others leave it out.", "In our tests on oxides, the gap in r²SCAN with a U missed measured ones by 0.5 eV on average, and was about as often too wide as too narrow."], "caution": "Some of these results are doubtful; see the notes after them.", "structure": {"cell": {"a": 5.16, "b": 8.843, "c": 5.142, "beta": 110.22}, "sites": [["Li", "2a", 0, 0, 0], ["Li", "2a", 0, 0.3162, 0], ["Li", "2a", 0, 0.6737, 0], ["Li", "2b", 0, 0.1608, 0.5], ["Ta", "2b", 0, 0.4906, 0.5], ["V", "2b", 0, 0.8307, 0.5], ["O", "4c", 0.2244, 0.6601, 0.7302], ["O", "4c", 0.246, 0.4858, 0.2718], ["O", "4c", 0.2459, 0.3382, 0.738]], "relaxed_in": "r²SCAN+U (U = 1 eV on V)", "starting_structure": "a calculated one from the Open Quantum Materials Database"}, "values": {"magnetic_order": "antiferromagnetic", "kind_of_order_is_decided_in_this_method": true, "net_moment_μB_per_formula_unit": 0.0, "site_moments_μB": {"V": [1.5, -1.5]}, "with_spin_orbit": {"sizes_of_spin_moments_μB": {"V": 1.49}}, "without_it_on_the_same_k_points": {"sizes_of_spin_moments_μB": {"V": 1.49}}, "list_of_orders": [{"order": "the ground state's order (spins opposed in half of the V–V pairs at 5.12 Å, all at 5.14 Å and all at 5.16 Å)", "energy_meV_per_magnetic_atom": -1.0}, {"order": "spins opposed in half of the V–V pairs at 5.12 Å, none at 5.14 Å and all at 5.16 Å", "energy_meV_per_magnetic_atom": -0.6}, {"order": "spins opposed in none of the V–V pairs at 5.12 Å, all at 5.14 Å and none at 5.16 Å", "energy_meV_per_magnetic_atom": -0.5}, {"order": "spins opposed in all of the V–V pairs at 5.12 Å, none at 5.14 Å and none at 5.16 Å", "energy_meV_per_magnetic_atom": -0.1}, {"order": "parallel spins", "energy_meV_per_magnetic_atom": 0}]}, "ground_state": {"method": "r²SCAN+U", "program": "dft", "energy_above_hull_meV_per_atom": 11}, "notes_on_the_results": {"notes": ["By their coarse meshes of k-points, the list's energies can be several meV off.", "Spins are opposed in half of the V–V pairs at 5.12 Å and in all at 5.14 Å. The spins form alternating (1 1 −1) layers, 3.8 Å apart.", "This is the lowest state found from seven collinear starts. The list's distances and energies, per V, are from rougher runs with fewer k-points, on the structure relaxed from parallel spins. With the full k-points, and relaxed only where that promised a gain, this state lies 1.0 meV per V below parallel spins. Relaxing this order promised next to no gain, so its structure is the one to which the parallel start relaxed. The list leaves out further states, from 0.0 up.", "The electrons with a U may settle in several states, and this is the lowest that a search found in this cell."]}}